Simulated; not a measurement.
{"formula": "Mn3Pd4Cu", "space_group": "Fmmm", "property": "Bader charges", "method": {"name": "r²SCAN, with Bader's analysis of the density", "program": "our DFT code", "known_error": "In our tests on over 100 crystals, our DFT code's and VASP's mean charges of an element differed by 0.01 e in the median, and by about 0.3 e at most, in perchlorates, where our DFT code's match a calculation with all the electrons."}, "notes": ["A Bader charge is not an oxidation state: in a salt it's usually smaller, and in an alloy it also counts how the atoms share the space.", "Our own script averages the atoms' charges, and gives any maximum of the density on a bond between two like atoms of a non-metal or metalloid to those atoms.", "Electrons between the atoms, as in an electride, count as an atom's unless the density has a maximum there.", "The remaining notes are on the crystal's structure and ground state.", "r²SCAN can give a metal moments that are too large, or that the real one lacks, and can choose the wrong order.", "r²SCAN's large moments on Mn made several metals' volumes over 5% too large in our tests."], "caution": "The crystal's structure or ground state is in some doubt; see the notes after the results.", "structure": {"cell": {"a": 5.676, "b": 7.153, "c": 11.329}, "sites": [["Mn", "4a", 0, 0, 0], ["Mn", "8i", 0, 0, 0.2545], ["Pd", "16j", 0.25, 0.25, 0.1242], ["Cu", "4b", 0, 0, 0.5]], "relaxed_in": "r²SCAN", "starting_structure": "a calculated one from the Alexandria database"}, "values": {"mean_charges_e": {"Mn": 0.83, "Pd": -0.65, "Cu": 0.09}, "mean_basin_volumes_Å3": {"Mn": 11.2, "Pd": 17.4, "Cu": 12.0}}, "ground_state": {"method": "r²SCAN", "program": "our DFT code", "energy_above_hull_meV_per_atom": 0, "magnetic_order": "antiferromagnetic"}, "notes_on_the_results": {"notes": ["The remaining notes are on the crystal's structure and ground state.", "The crystal's relaxation began in space group I4/mmm with 8 atoms in the primitive cell, and didn't keep that symmetry.", "Against the structure on which the magnetic orders were first compared, the lowest one's relaxation strains the crystal by up to 12.9%."]}, "run_times": {"this_property": ["Our DFT code, r²SCAN single point with Bader charges (16 atoms, 360 k-points, spin-polarised): 62 s on 16 vCPUs (AMD EPYC)."]}}